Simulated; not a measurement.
{"formula": "Ba2ZrIrO6", "space_group": "Fm-3m", "property": "electric field gradients and quadrupole couplings", "method": {"name": "r²SCAN", "program": "dft", "known_error": "In our tests on 74 crystals, none a known magnet or with a U, 83 quadrupole couplings lay typically 10% from the measured ones, but small ones can be far off, and in four salts with nearly degenerate d orbitals Fe's Mössbauer splittings were mostly 1.6 to 3 times too large."}, "notes": ["The gradients are for atoms at rest. Vzz is the tensor's principal value of largest size. A coupling is the size of eQVzz/h, for the isotope's tabulated quadrupole moment Q (Stone, IAEA, INDC(NDS)-0833, 2021).", "Spin–orbit coupling is left out, which can move the gradients at and beside Ir. In our tests it moved some heavy elements' by next to nothing, and Bi's in Bi₂Se₃ by over half.", "The gradients are those of the magnetic state, whose order, uneven filling of the orbitals or slight distortion can give a site a gradient or an asymmetry that the structure's symmetry forbids. Where it makes a site's atoms differ, the largest is given. An NQR line leaves out the hyperfine field of that order, which would split it.", "The remaining notes are on the crystal's structure and ground state.", "Without a U, r²SCAN can turn an insulating oxide or halide with moments into a metal.", "The magnetic orders were compared without spin–orbit coupling, which is strong on Ir, and can change which is lowest.", "r²SCAN can give a metal moments that are too large, or that the real one lacks, and can choose the wrong order."], "caution": "The crystal's structure or ground state is in some doubt; see the notes after the results.", "structure": {"cell": {"a": 8.203}, "sites": [["Ba", "8c", 0.25, 0.25, 0.25], ["Zr", "4a", 0, 0, 0], ["Ir", "4b", 0.5, 0.5, 0.5], ["O", "24e", 0.2545, 0, 0]], "relaxed_in": "r²SCAN", "starting_structure": "a calculated one from the Alexandria database"}, "values": {"sites": {"Ba": {"Vzz_1e21_V_per_m2": 0.0}, "Zr": {"Vzz_1e21_V_per_m2": 0.0}, "Ir": {"Vzz_1e21_V_per_m2": 0.0}, "O": {"Vzz_1e21_V_per_m2": 7.56, "asymmetry": 0.0, "Vzz_axis": "along ⟨100⟩ (along its bonds to Ir and Zr)", "isotope": "17O", "quadrupole_coupling_size_MHz": 4.68, "highest_NQR_line_MHz": 1.4}}}, "ground_state": {"method": "r²SCAN", "program": "dft", "energy_above_hull_meV_per_atom": 2, "magnetic_order": "ferromagnetic"}, "notes_on_the_results": {"notes": ["Among the atoms of O, Vzz lies along 3 different directions.", "By Löwdin's projections, O's p orbital along the axis of Vzz holds 1.53 electrons, and the two across it 1.71 each on average. These counts move charge from anions to cations, so they compare only between sites with like neighbours, and to about 0.03 electron. In our tests an imbalance of under 0.2 electron followed the gradient poorly.", "The remaining notes are on the crystal's structure and ground state.", "The Ir ions lie on a symmetry axis and, by a rough count from the net moment, may have their d level partly filled. Uniform strains that split it led to no clearly lower state, but no run started from a Jahn–Teller distortion that alternates from ion to ion. So r²SCAN could have missed a gap that needs such a distortion, or an order of the orbitals or charges.", "Spin–orbit coupling takes the ground state's largest spin moment from 0.45 to 0.25 μB."]}, "run_times": {"this_property": ["r²SCAN single point with electric field gradients, 2 runs (10 atoms, spin-polarised): 12 s (11×11×11 k-mesh) and 18 s (14×14×14 k-mesh) on 16 vCPUs (AMD EPYC).", "r²SCAN single point (10 atoms, 1,024 k-points, spin-polarised): 30 s on 4 vCPUs (AMD EPYC).", "Together these used 10 vCPU-minutes."]}}